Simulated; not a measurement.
{"step": "Al(iPr-amd)Cl2* → Al(iPr-amd)Cl* + Cl*", "abbreviations": {"iPr-amd": "N,N'-diisopropylacetamidinate, C8H17N2"}, "face": "η₂-CuAl(001)", "about": "Part of a network of reactions for the thermal atomic layer deposition of CuAl on itself. The slab was cut from the crystal at rev-vdW-DF2's lattice (a = 12.064, b = 4.085, c = 6.914 Å), and is 11.3 Å thick, with its lowest 70% of atoms held and Al and Cu outermost. That cell is monoclinic, with β = 124.9°. In rev-vdW-DF2 it had the lowest surface energy of 43 endings of 6 low-index faces that aren't polar, each in its smallest cell, at chemical potentials midway between those of the film's equilibria with its two neighbouring solids. In rev-vdW-DF2's tests of this slab with Cl, CO and an adatom, a finer k-mesh than the energies' moved an energy of adsorption by up to 0.02 eV (1.6%), a wider cell (where the site was the same) by 0.01 eV (1.1%), and more held layers by 0.05 eV (3.6%), where the percentages are of those energies' mean size. The film is taken to be this form of the crystal, though it may grow in another, or be amorphous.", "method": "Plane-wave PAW DFT in our DFT code. rev-vdW-DF2 made the structures and vibrations, from starts that learned potentials proposed, and r²SCAN+rVV10, optB88-vdW and RPBE are single points on those structures. optB88-vdW is close kin to rev-vdW-DF2, so their agreement shows little, and RPBE has no dispersion, so it binds large fragments too weakly. A star marks what is adsorbed. Each fragment is alone in its cell on a clean face, where a film that grows is crowded and rough. Energies are electronic, with no zero-point energy unless they say so. The slab is Al72Cu66, with its lowest 96 atoms held, in a cell of 1.48 nm² by 30 Å, with a dipole correction. Its k-mesh is 2×2 shifted for structures and 3×3 shifted for energies, which are extrapolated from a Gaussian smearing of 0.2 eV. Each energy had a search for lower electronic states. rev-vdW-DF2's also tested for a magnet, and the other methods have spin only where it found one. Wavenumbers are with the slab held still, so by the reduced mass the stretch of a bond to one of its atoms is too low, by up to about half where that atom is much the lighter. Reactants and products are each at their lowest found, and apart, from runs that aren't among those timed here. Free molecules and solids were relaxed in rev-vdW-DF2 too, in cells and meshes of their own, and each method has one cutoff for them and the slab. Atoms count as bonded within 1.22 times the sum of their covalent radii plus 0.1 Å, and hollows of different stacking aren't told apart.", "search": "The learned potential PET-MAD began 18 scans and 40 guesses with the bonds half made, and refined the lowest, which it also tried at 24 other places. Another learned potential climbed from 32 copies of the lowest tops. DFT tried 1 of the lowest paths, and a lower one may exist. Moves between sites and conformers are taken to be faster than the step. One calculator jumped between all these structures, which is the likely cause of any warning on its trajectory's energy.", "known_errors": ["Against 15 barriers of small molecules on Ru, Rh, Ir and NiAl, derived from measurements (three are those of functionals that match molecular beams, one of them RPBE), the mean absolute error was 0.41 eV (46% of the mean size) in rev-vdW-DF2, 0.50 (55%) in r²SCAN+rVV10, 0.35 (39%) in optB88-vdW and 0.16 (18%) in RPBE. On average rev-vdW-DF2 put the 7 from the gas 0.56 eV (77%) too low, the 5 splittings on the surface 0.29 eV (31%) too low and the 3 recombinations 0.28 eV (22%) too high. In rev-vdW-DF2, 29 differences between them of over 0.2 eV (0.87 on average) were 58% off, and 86% had the right sign. So rev-vdW-DF2 missed our pass mark (0.2 eV and 25%, with differences under 50% off and 85% right in sign). RPBE met it. Trends between faces are barely tested. No measured case had a halogen, a precursor or a large ligand, or was on Mo or a silicide.", "In all 26 whole reactions that were checked against tabulated enthalpies (of metal halides, carbonyls and RuO₄), all four methods put the way from the gaseous precursor to the film too far uphill, by a mean 1.6 to 1.9 eV a molecule (47% to 57% of the mean size). Their spread doesn't show this error, and how it's shared among the steps is unknown.", "A random 162 steps were searched again on PET-MAD alone, about three times as hard and from another seed. In rev-vdW-DF2 its top was over 0.1 eV lower (about 14% of a typical barrier) in 24, and that much higher in 11. Only 10 of the lower ones were converged saddles that lead to the products, and those were at most 0.5 eV lower.", "As a test of the program alone, VASP made r²SCAN+rVV10 single points on the same structures for 1099 steps of smaller fragments without spin. Its barriers differed from our DFT code's by a mean 0.004 eV (0.6% of their mean size), and by at most 0.03."], "outcome": "The top is a saddle that was converged on DFT's forces, with a negative curvature along its mode. DFT relaxations from its two sides gave the structures before and after it. Those could stop at 0.05 eV/Å, so either may be a shelf and no true minimum.", "top_above_the_reactants_eV": {"rev-vdW-DF2": 0.01, "r²SCAN+rVV10": 0.02, "optB88-vdW": 0.0, "RPBE": -0.02, "range": "0.04 eV, of values near zero (0.02 eV without RPBE)"}, "top_above_the_free_molecule_eV": {"rev-vdW-DF2": -1.68, "r²SCAN+rVV10": -1.81, "optB88-vdW": -1.84, "RPBE": 0.25, "range": "2.09 eV, 150% of their mean size (0.16 eV without RPBE)", "signs": "differ, but only by RPBE's"}, "reaction_energy_eV": {"rev-vdW-DF2": -0.51, "r²SCAN+rVV10": -0.45, "optB88-vdW": -0.6, "RPBE": -0.23, "range": "0.37 eV, 83% of their mean size (0.15 eV without RPBE)", "signs": "agree"}, "rates": {"about": "By transition-state theory, at kT/h over the highest in free energy of the top and the two sides, with no tunnelling, diffusion or count of equivalent paths. Where two fragments meet, a constant is per site, and is to be multiplied by both coverages. The adsorbate's atoms vibrate harmonically on a rigid slab, with imaginary modes and those under 50 cm⁻¹ raised to that, which understates the entropy of what is loosely bound.", "°C": [200, 300, 400], "forward": {"rev-vdW-DF2_zero_point_change_to_the_top_eV": 0.0, "rev-vdW-DF2_prefactor_over_the_top_at_300_°C_per_s": "2.7e+12", "log10_rate_constant_per_s": {"rev-vdW-DF2": [12.3, 12.4, 12.4], "r²SCAN+rVV10": [12.2, 12.3, 12.3], "optB88-vdW": [12.5, 12.5, 12.5], "RPBE": [12.6, 12.6, 12.6], "range": [0.4, 0.3, 0.3], "range_without_RPBE": [0.3, 0.2, 0.2]}}, "backward": {"rev-vdW-DF2_zero_point_change_to_the_top_eV": 0.02, "rev-vdW-DF2_prefactor_over_the_top_at_300_°C_per_s": "4.1e+13", "log10_rate_constant_per_s": {"rev-vdW-DF2": [7.8, 8.9, 9.6], "r²SCAN+rVV10": [8.3, 9.3, 9.9], "optB88-vdW": [6.9, 8.1, 9.0], "RPBE": [11.0, 11.5, 11.8], "range": [4.1, 3.4, 2.8], "range_without_RPBE": [1.4, 1.2, 0.9]}}, "from_the_gas": {"about": "Of an ideal gas that is trapped at every collision, and then either leaves or takes this step, on 15 sites a nm².", "collisions_per_site_and_s_at_10_Pa": [5200.0, 4700.0, 4400.0], "log10_chance_per_collision": {"rev-vdW-DF2": [0.0, 0.0, 0.0], "r²SCAN+rVV10": [0.0, 0.0, 0.0], "optB88-vdW": [0.0, 0.0, 0.0], "RPBE": [-10.3, -9.7, -9.2], "range": [10.3, 9.7, 9.2], "range_without_RPBE": [0.0, 0.0, 0.0]}}}, "in_rev-vdW-DF2": {"apart": {"Al(iPr-amd)Cl2*": "Al to 2 Al and 1 Cu; N to 1 Al; Cl to 1 Al (×2)", "Al(iPr-amd)Cl*": "Al to 2 Al and 1 Cu; C to 1 Al; N to 1 Al (×2)", "Cl*": "Cl to 1 Al"}, "along_the_path": {"before": {"eV_against_the_top_on_the_structures_mesh": -0.01, "parting_Al1–Cl29_Å": 2.52, "bonded": "Al to 2 Al and 1 Cu; N to 1 Al; Cl to 1 Al (×2)"}, "top": {"eV_against_the_top_on_the_structures_mesh": 0.0, "parting_Al1–Cl29_Å": 2.89, "bonded": "Al to 2 Al and 1 Cu; N to 1 Al; Cl to 1 Al (×2)"}, "after": {"eV_against_the_top_on_the_structures_mesh": -0.03, "parting_Al1–Cl29_Å": 3.64, "bonded": "Al to 2 Al and 1 Cu; N to 1 Al; Cl to 1 Al"}}, "at_the_top": {"bonds_to_the_slab_Å": {"Al1–Cu(s)": [2.32], "Al1–Al(s)": [2.95, 3.0], "N7–Al(s)": [2.09], "Cl29–Al(s)": [2.28], "Cl30–Al(s)": [2.67]}, "own_bonds_Å": {"Al1–C6": 2.45, "C2–C6": 1.5, "Al1–N7": 2.1, "C6–N7": 1.4, "N7–C8": 1.51, "C8–C10": 1.53, "C8–C14": 1.53, "Al1–N18": 1.96, "C6–N18": 1.31, "N18–C19": 1.47, "C19–C21": 1.53, "C19–C25": 1.53, "Al1–Cl30": 2.23}, "bader_charge_e": -0.58, "bader_charges_e": {"Al1": 2.12, "C2": 0.01, "C6": 0.93, "N7": -1.43, "C8": 0.32, "C10": 0.01, "C14": 0.0, "N18": -1.34, "C19": 0.35, "C21": 0.01, "C25": 0.02, "Cl29": -0.85, "Cl30": -0.85}, "work_function_eV": {"clean": 4.1, "with_it": 3.27}, "d_band_centre_of_the_bonded_atoms_when_clean_eV": -3.42, "largest_move_of_a_slab_atom_Å": 0.36, "wavenumbers_cm-1": "24i 47 50 61 67 80 84 98 100 116 125 134 147 150 170 189 215 219 222 231 248 261 282 285 309 376 377 396 427 451 475 511 534 615 655 762 820 864 895 904 908 920 932 964 1006 1040 1097 1108 1116 1142 1153 1160 1238 1278 1306 1337 1338 1343 1344 1349 1365 1368 1398 1423 1425 1430 1435 1438 1444 1447 1455 1457 1523 2883 2909 2925 2934 2937 2949 2956 2984 2995 2999 3010 3012 3017 3019 3042 3045 3060", "structure_Å": "Al1 0.00 0.00 2.10; C2 1.06 -3.50 3.55; H3 2.16 -3.51 3.52; H4 0.70 -4.29 2.88; H5 0.75 -3.72 4.58; C6 0.53 -2.17 3.11; N7 -0.60 -2.00 2.30; C8 -1.89 -2.55 2.85; H9 -2.65 -2.19 2.14; C10 -2.20 -2.00 4.24; H11 -2.22 -0.91 4.25; H12 -1.47 -2.35 4.98; H13 -3.19 -2.37 4.56; C14 -1.97 -4.08 2.86; H15 -1.47 -4.52 3.74; H16 -3.02 -4.39 2.89; H17 -1.51 -4.52 1.96; N18 1.09 -1.01 3.38; C19 2.33 -0.87 4.16; H20 2.51 -1.82 4.69; C21 3.51 -0.59 3.24; H22 4.44 -0.49 3.82; H23 3.66 -1.41 2.52; H24 3.36 0.34 2.68; C25 2.13 0.22 5.22; H26 3.03 0.28 5.85; H27 1.97 1.20 4.75; H28 1.28 -0.01 5.87; Cl29 1.56 2.42 2.43; Cl30 -1.81 1.17 2.69; Cu(s) 0.45 0.12 -0.17; Al(s) -1.53 1.59 0.07; Al(s) -0.28 -2.28 0.25; Al(s) 1.22 2.49 0.18"}}, "notes": ["Whatever has over nine atoms other than H is in a wider cell than the rest. Each energy is taken against its own cell's clean slab.", "In RPBE the reactant lies above the free molecule at this structure, so that method's rates here mean little.", "No barrier was sought between the gas and its adsorbed state."], "run_times": ["a search for a fragment's poses with the learned potential PET-MAD (168 atoms): 1,403 s on 16 vCPUs (AMD EPYC).", "a search for a step's saddles with the learned potential PET-MAD (168 atoms): 1,513 s on 16 vCPUs (AMD EPYC).", "rev-vdW-DF2 search for a saddle and its ends in our DFT code, with the learned potential PET-MAD choosing the steps (168 atoms): 1,006 s on 16 vCPUs (Intel Xeon).", "rev-vdW-DF2 relaxation of a slab in our DFT code (138 atoms): 83 s on 16 vCPUs (AMD EPYC).", "rev-vdW-DF2 single point on a slab in our DFT code, with a search for lower electronic states, 2 runs (138 atoms): 58 to 892 s each on 16 vCPUs (AMD EPYC, Intel Xeon).", "r²SCAN+rVV10 single point on a slab in our DFT code, with a search for lower electronic states, 2 runs (138 to 168 atoms): 311 to 323 s each on 16 vCPUs (AMD EPYC).", "optB88-vdW single point on a slab in our DFT code, with a search for lower electronic states, 2 runs (138 to 168 atoms): 90 to 238 s each on 16 vCPUs (AMD EPYC, Intel Xeon).", "RPBE single point on a slab in our DFT code, with a search for lower electronic states, 2 runs (138 to 168 atoms): 147 to 166 s each on 16 vCPUs (AMD EPYC, Intel Xeon).", "searches for saddles and their ends with a learned potential, and not DFT (168 atoms): 17 s on one shared H100.", "a run of our DFT code that needed more memory (168 atoms): 645 s on 16 vCPUs (AMD EPYC).", "rev-vdW-DF2 single point on a slab in our DFT code, with a search for lower electronic states (168 atoms): 403 s on 32 vCPUs (AMD EPYC).", "rev-vdW-DF2 force constants of an adsorbate by finite differences in our DFT code, 5 runs (168 atoms): 1,377 to 4,066 s each on 16 vCPUs (AMD EPYC, Intel Xeon)."]}